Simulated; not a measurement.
{"formula": "Y6CP2Se3", "space_group": "C2/m", "property": "electric field gradients and quadrupole couplings", "method": {"name": "r²SCAN", "program": "dft", "known_error": "In our tests on 74 crystals, 83 quadrupole couplings of various elements lay typically 10% from the measured ones, and within 25% four times in five, though small ones can be far off."}, "notes": ["The gradients are for atoms at rest. Vzz is the tensor's principal value of largest size. A site's number counts its element's sites in the structure's order."], "caution": "Some of these results are doubtful; see the notes after them.", "structure": {"cell": {"a": 17.482, "b": 3.939, "c": 8.072, "beta": 104.48}, "sites": [["Y", "4i", 0.1486, 0, 0.0839], ["Y", "4i", 0.1691, 0, 0.5736], ["Y", "4i", 0.4983, 0, 0.7864], ["C", "2a", 0, 0, 0], ["P", "4i", 0.3343, 0, 0.6681], ["Se", "2c", 0, 0, 0.5], ["Se", "4i", 0.3304, 0, 0.1639]], "relaxed_in": "r²SCAN", "starting_structure": "a calculated one from the Alexandria database"}, "values": {"sites": {"Y1": {"Vzz_1e21_V_per_m2": 1.09, "asymmetry": 0.75}, "Y2": {"Vzz_1e21_V_per_m2": 0.31, "asymmetry": 0.8}, "Y3": {"Vzz_1e21_V_per_m2": -0.98, "asymmetry": 0.95}, "C": {"Vzz_1e21_V_per_m2": -0.47, "asymmetry": 0.07, "Vzz_axis": "towards a neighbouring Y"}, "P": {"Vzz_1e21_V_per_m2": -0.38, "asymmetry": 0.71}, "Se1": {"Vzz_1e21_V_per_m2": 2.74, "asymmetry": 0.32}, "Se2": {"Vzz_1e21_V_per_m2": 1.84, "asymmetry": 0.21}}}, "ground_state": {"method": "r²SCAN", "program": "dft", "energy_above_hull_meV_per_atom": 7, "magnetic_order": "none"}, "notes_on_the_results": {"notes": ["By Löwdin's projections, C's p orbital along the axis of Vzz holds 1.18 electrons, and the two across it 1.16 each on average. These counts move charge from anions to cations, so they compare only between sites with like neighbours, and to about 0.03 electron. In our tests an imbalance of under 0.2 electron followed the gradient poorly.", "At Y1, Y2, Y3, P, Se1 and Se2, a coarser mesh of k-points may change the gradient by up to a quarter, or by 0.04 × 10²¹ V/m² where it is small.", "Where the asymmetry is near 1, Vzz's sign and axis say little."]}, "run_times": {"this_property": ["r²SCAN single point with electric field gradients, 2 runs (12 atoms): 13 s (405 k-points) and 20 s (756 k-points) on 16 vCPUs (AMD EPYC).", "r²SCAN single point (12 atoms, 405 k-points): 20 s on 16 vCPUs (AMD EPYC).", "Together these used 14 vCPU-minutes."]}}